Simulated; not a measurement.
{"formula": "C14H20N2S2", "space_group": "P2_1/c", "property": "refractive index and optical absorption", "method": {"name": "r²SCAN+rVV10 by independent particles, moved to HSE06's gap, without excitons, local fields, phonons or spin–orbit coupling", "program": "dft", "known_error": "In our tests on three crystals of molecules or rare-gas atoms the refractive index was 6 to 9% too high, partly because their relaxed cells are denser than the measured ones."}, "notes": ["Local fields, which are strong in a molecule or a molecular ion, would lower the index most along its bonds, and can halve the birefringence.", "The onsets rest on HSE06's gap, which is too narrow in such crystals, and leave out excitons, which lower a real edge and so take back much of that error, or reverse it. In our two tests, that gap lay 0.3 and 0.4 eV above the measured edge of absorption.", "The remaining notes are on the crystal's structure and ground state.", "In a crystal of molecules, the gap in r²SCAN+rVV10 was typically 35 to 45% narrower than by G₀W₀ in our tests."], "caution": "The crystal's structure or ground state is in some doubt; see the notes after the results.", "values": {"refractive_index_at_long_wavelengths": 1.81, "electronic_permittivity": 3.28, "refractive_index_at_589_nm": 1.89, "refractive_index_at_589_nm_by_polarisation": {"at 9° from a": 1.74, "nearly perpendicular to the ab plane": 1.95, "along b": 1.97}, "birefringence_at_long_wavelengths": 0.195, "birefringence_at_589_nm": 0.228, "abbe_number": 11, "onset_of_direct_absorption_at_1_per_μm_eV": 3.28, "onset_above_band_gap_eV": 0.01, "onset_of_direct_absorption_at_10_per_μm_eV": 3.34, "direct_absorption_at_589_nm_per_μm": 0, "efficiency_of_an_ideal_solar_cell_0.5_μm_thick_by_direct_absorption_percent": 2.2}, "structure": {"cell": {"a": 7.577, "b": 9.734, "c": 10.171, "beta": 114.24}, "sites": [["C", "4e", 0.0077, 0.0521, 0.0523], ["C", "4e", 0.0292, 0.7509, 0.3189], ["C", "4e", 0.1237, 0.1667, 0.2586], ["C", "4e", 0.2655, 0.0743, 0.5125], ["C", "4e", 0.2662, 0.1892, 0.4104], ["C", "4e", 0.3843, 0.5037, 0.2714], ["C", "4e", 0.4059, 0.1008, 0.6679], ["H", "4e", 0.0738, 0.6555, 0.7838], ["H", "4e", 0.1187, 0.0631, 0.5067], ["H", "4e", 0.2357, 0.2124, 0.9488], ["H", "4e", 0.2388, 0.4995, 0.2694], ["H", "4e", 0.3018, 0.5231, 0.9754], ["H", "4e", 0.3804, 0.2043, 0.6981], ["H", "4e", 0.4117, 0.1978, 0.4122], ["H", "4e", 0.4067, 0.6083, 0.2423], ["H", "4e", 0.4451, 0.5992, 0.8233], ["H", "4e", 0.4887, 0.0142, 0.8821], ["N", "4e", 0.1418, 0.0542, 0.1845], ["S", "4e", 0.1527, 0.6891, 0.4898]], "relaxed_in": "r²SCAN+rVV10", "starting_structure": "a measured one from the Crystallography Open Database"}, "ground_state": {"method": "r²SCAN+rVV10", "program": "dft", "energy_above_hull_meV_per_atom": 125, "magnetic_order": "none"}, "notes_on_the_results": {"notes": ["Every transition is moved up by 0.69 eV, which makes the least direct gap 3.28 eV, as in HSE06. That is also its band gap, to within 0.02 eV.", "The transition across r²SCAN+rVV10's least direct gap, at Γ, is weak: its Kane energy 2|p|²/m is 0.80 eV, as a mean over polarisations. The first transition at that point whose mean Kane energy is 1 eV or more lies 1.83 eV higher. But absorption is strong just above that gap, so the transition across the least direct gap doesn't describe the edge.", "Some polarisation reaches 1 per μm at 3.28 eV, and each has done so by 4.87 eV. But they don't all reach it at once until 5.34 eV.", "Up to 10 eV, the mean ε₂, smoothed by 0.1 eV, has 5 peaks, of which the lowest in energy and the most prominent are 5.5 at 3.5 eV, 2.2 at 5.3 eV, 2.8 at 6.6 eV and 2.2 at 8.5 eV.", "The remaining notes are on the crystal's structure and ground state.", "Its volume ends 9% smaller and its cell's a ends 6% shorter than in the measured structure from which it began. The calculation leaves out thermal and zero-point expansion."]}, "run_times": {"this_property": ["HSE06 single point with band energies (76 atoms, 20 k-points, bands at 6 k-points): 59 s on 32 vCPUs (Intel Xeon).", "r²SCAN+rVV10 single point with independent-particle optics (76 atoms, 24 k-points, 271 bands, k·p interpolation between the k-points): 57 s on 16 vCPUs (Intel Xeon).", "r²SCAN+rVV10 single point with independent-particle optics (76 atoms, 24 k-points, 1 k-point for the optics, 104 empty bands): 35 s on 16 vCPUs (Intel Xeon).", "Together these used 56 vCPU-minutes."]}}